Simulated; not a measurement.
{"formula": "Tl2GeTeO6", "space_group": "R3", "property": "band gap", "method": {"name": "HSE06, without phonons or spin–orbit coupling, but for the values that name the coupling", "program": "dft", "known_error": "In our tests on 150 semiconductors to which it gave 1 to 4 eV, HSE06 missed the measured gap by 0.3 eV on average, and was up to about 1 eV too narrow in ionic ones."}, "notes": ["HSE06's band edges were sought on its k-mesh, at points where the ground state's bands lie at or near their edges, and where its own levels pointed to a narrower gap. So a place that symmetry doesn't fix is usually taken from those bands, and is only rough.", "The change that spin–orbit coupling makes to the gap is from HSE06 made self-consistent with it.", "In our tests on 16 gaps under 4 eV, HSE06 with the coupling was 0.2 eV narrower than measured on average, and it can be 1 eV narrower in an ionic crystal.", "Coordinates of k are in the reciprocal axes of the conventional cell."], "values": {"band_gap_eV": 3.19, "gap_type": "indirect", "valence_top_at": "Γ", "conduction_bottom_at": "near k = (0.63, −0.3, 0.32)", "least_direct_gap_eV": 3.24, "least_direct_gap_at": "Γ", "band_gap_with_spin_orbit_eV": 3.04, "least_direct_gap_with_spin_orbit_eV": 3.13}, "structure": {"cell": {"a": 5.097, "c": 21.817}, "sites": [["Tl", "3a", 0, 0, 0], ["Tl", "3a", 0, 0, 0.2436], ["Ge", "3a", 0, 0, 0.4551], ["Te", "3a", 0, 0, 0.7884], ["O", "9b", 0.0045, 0.6209, 0.1709], ["O", "9b", 0.0044, 0.3836, 0.0725]], "relaxed_in": "r²SCAN+rVV10", "starting_structure": "a calculated one, made by putting other elements into a structure from the Materials Project or the Crystallography Open Database and relaxing it with the learned potential PET-OMat"}, "ground_state": {"method": "r²SCAN+rVV10", "program": "dft", "energy_above_hull_meV_per_atom": 0, "band_gap_eV": 2.68, "band_gap_with_spin_orbit_eV": 2.55, "magnetic_order": "none"}, "run_times": {"this_property": ["HSE06 single point with band energies, 2 runs (10 atoms): 13 s (25 k-points, bands at 2 k-points) and 27 s (81 k-points, bands at 4 k-points) on 16 vCPUs (AMD EPYC).", "HSE06+SOC single point with band energies (10 atoms, 25 k-points, bands at 2 k-points): 2.7 min on 16 vCPUs (Intel Xeon).", "Together these used 53 vCPU-minutes."]}}